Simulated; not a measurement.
{"formula": "SrSe3", "space_group": "P2_1", "property": "refractive index and optical absorption", "method": {"name": "r²SCAN+rVV10 by independent particles, moved to HSE06's gap, without excitons, local fields, phonons or spin–orbit coupling", "program": "dft", "known_error": "In our tests on 54 crystals with direct gaps over 1.2 eV, it missed the refractive index measured below the gap by 3% on average, while Abbe numbers were about a quarter too high, and absorption near the edge was often only half the measured."}, "notes": ["The onsets share the error of HSE06's gap. In our tests on 150 semiconductors to which it gave 1 to 4 eV, HSE06 missed the measured gap by 0.3 eV on average, and was up to about 1 eV too narrow in ionic ones.", "Coordinates of k are in the reciprocal axes of the conventional cell.", "The remaining notes are on the crystal's structure and ground state.", "The gap in r²SCAN+rVV10 is typically 20 to 30% too narrow, by our tests."], "caution": "Some of these results are doubtful; see the notes after them.", "structure": {"cell": {"a": 5.739, "b": 5.745, "c": 7.279, "beta": 108.02}, "sites": [["Sr", "2a", 0.1733, 0, 0.35], ["Se", "2a", 0.2617, 0.4942, 0.4906], ["Se", "2a", 0.2699, 0.3081, 0.0061], ["Se", "2a", 0.4873, 0.1462, 0.7989]], "relaxed_in": "r²SCAN+rVV10", "starting_structure": "a calculated one from the Alexandria database"}, "values": {"refractive_index_at_long_wavelengths": 3.16, "electronic_permittivity": 9.97, "refractive_index_at_589_nm": 4.72, "refractive_index_at_589_nm_by_polarisation": {"perpendicular to the bc plane": 3.38, "along b": 4.72, "along c": 5.78}, "birefringence_at_long_wavelengths": 0.913, "birefringence_at_589_nm": 2.397, "abbe_number": null, "onset_of_direct_absorption_at_1_per_μm_eV": 1.9, "onset_above_band_gap_eV": 0.28, "onset_of_direct_absorption_at_10_per_μm_eV": 2.1, "direct_absorption_at_589_nm_per_μm": 11, "efficiency_of_an_ideal_solar_cell_0.5_μm_thick_by_direct_absorption_percent": 20.5}, "ground_state": {"method": "r²SCAN+rVV10", "program": "dft", "energy_above_hull_meV_per_atom": 91, "magnetic_order": "none"}, "notes_on_the_results": {"notes": ["Every transition is moved up by 0.43 eV, which makes the least direct gap 1.87 eV, as in HSE06. The band gap in HSE06 is 1.61 eV, and without phonons nothing is absorbed between the two.", "The transition across r²SCAN+rVV10's least direct gap, at a point near k = (0.1, 0.01, 0.27), is weak: its Kane energy 2|p|²/m is 0.34 eV, as a mean over polarisations. The first transition at that point whose mean Kane energy is 1 eV or more lies 0.06 eV higher.", "Some polarisation reaches 1 per μm at 1.89 eV, and at 2.01 eV all of them do, a spread of 0.13 eV. The first polarisation lies along b and the last nearly perpendicular to the bc plane, 90° apart.", "Up to 9 eV, the mean ε₂, smoothed by 0.1 eV, has peaks of 18 at 2.5 eV and 6.4 at 7.2 eV.", "Light of 589 nm lies above the direct gap, so the index there is the real part of a complex one, which we haven't tested and which can change fast with the wavelength. The mean index doesn't rise from 656 nm to 486, where it is 4.17 and 4.03, so it has no Abbe number.", "Sunlight (AM1.5G) offers 25.0 mA/cm² above the band gap of 1.61 eV, of which a film 500 nm thick on a mirror, with no reflection at its front, absorbs 17.1 by direct transitions. With only the radiative loss of a perfect absorber with that gap, a film's efficiency would be 20.5%.", "Spin–orbit coupling, which is left out, narrows the band gap by 0.07 eV, and may move the onsets by as much.", "The remaining notes are on the crystal's structure and ground state.", "Another structure of this formula, one built by analogy with a form of BaSe₃, in space group P-42_1m, lies 59 meV per atom below the crystal."]}, "run_times": {"this_property": ["HSE06 single point with band energies (8 atoms, 80 k-points, bands at 9 k-points): 21 s on 16 vCPUs (AMD EPYC).", "r²SCAN+rVV10 single point with independent-particle optics (8 atoms, 72 k-points, 36-point k-mesh for the optics, 109 bands, k·p interpolation between the k-points): 42 s on 4 vCPUs (AMD EPYC).", "r²SCAN+rVV10 single point with independent-particle optics (8 atoms, 72 k-points, 1 k-point for the optics, 24 empty bands): 27 s on 4 vCPUs (AMD EPYC).", "Together these used 10 vCPU-minutes."]}}